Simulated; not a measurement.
{"formula": "Sr6Pt2N", "space_group": "P2_1/c", "property": "plasma frequency and Fermi velocity", "method": {"name": "r²SCAN", "program": "The DFT code and BoltzTraP2 26.3.1", "known_error": "In our tests on 28 metals, its plasma frequencies missed the measured ones by 13% in the median and were mostly too high, most of all in the magnets Fe and FeSn, at 1.7 and 2.6 times the measured."}, "notes": ["BoltzTraP2 interpolated the bands from 774 irreducible k-points. The sums over the Fermi surface are at 300 K, without spin–orbit coupling. The plasma frequency is Drude's, unscreened. All electrons are taken to have one mean free path λ, which isn't calculated. Correlations that make electrons heavier are left out."], "structure": {"cell": {"a": 7.063, "b": 8.006, "c": 12.184, "beta": 124.74}, "sites": [["Sr", "4e", 0.1144, 0.0398, 0.2388], ["Sr", "4e", 0.2111, 0.7046, 0.0609], ["Sr", "4e", 0.3654, 0.1532, 0.0619], ["Pt", "4e", 0.2883, 0.1089, 0.7499], ["N", "2a", 0, 0, 0]], "relaxed_in": "r²SCAN", "starting_structure": "a calculated one from the Alexandria database"}, "values": {"plasma_frequency_eV": 1.79, "rms_fermi_velocity_1e5_m_per_s": 2.86, "resistivity_times_mean_free_path_1e-16_ohm_m2": 45.5, "lowest_plasma_frequency_eV": 1.65, "highest_plasma_frequency_eV": 1.94, "resistivity_times_mean_free_path_along_best_axis_1e-16_ohm_m2": 39.5, "resistivity_times_mean_free_path_along_worst_axis_1e-16_ohm_m2": 54.3}, "ground_state": {"method": "r²SCAN", "program": "dft", "energy_above_hull_meV_per_atom": 31, "magnetic_order": "none"}, "notes_on_the_results": {"notes": ["The plasma frequency is 1.94 eV at 2° from the normal to the ab plane, 1.77 along b and 1.65 at 2° from a, with a root mean square of 1.79. On their own k-mesh, these sums have 0.47 states per eV and atom at the Fermi level.", "The resistivity times λ is 39.5 × 10⁻¹⁶ Ω m² normal to the ab plane, 45.2 along b and 54.3 along a, with a harmonic mean of 45.5."]}, "run_times": {"this_property": ["r²SCAN single point with band energies, 7 runs (18 atoms, 90 k-points): from 21 s (bands at 45 k-points) to 75 s (bands at 774 k-points) on 16 vCPUs (AMD EPYC), summing to 5.1 min.", "BoltzTraP2, band interpolation and Boltzmann transport, 4 runs (18 atoms): from 2 s (7 bands, 45 irreducible k-points) to 3 s (8 bands, 774 irreducible k-points) on 4 vCPUs (AMD EPYC), summing to 10 s.", "Together these used 82 vCPU-minutes."]}}